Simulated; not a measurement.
{"material": "amorphous Zr₀.₇Al₀.₃O₁.₅₉N₀.₁₈ on GaN", "family": "amorphous insulators on GaN and silicon carbide", "design": {"channel": "GaN", "host": "Zr", "guest": "Al", "share": 0.3, "nitrogen": 0.1}, "what": "one periodic stack of amorphous Zr₀.₇Al₀.₃O₁.₅₉N₀.₁₈ and GaN(0001), with two interfaces", "formula": "Al12Ga120Zr28H18N128O71", "method": "Quenched from the melt with the learned potential PET-MAD, and partly relaxed in r²SCAN with the channel's inner planes held. The barriers use this stack's line-up, HSE06 edges for the channel, and dielectric-dependent PBE0 edges for the vibrating glass. The channel is two mirrored halves, whose backs are capped with hydrogen and face each other across a gap.", "check_against_measurements": {"summary": "Barriers for holes were compared with 18 photoemission values from three groups, mostly of simple oxides on GaN. A change of insulator within one group's values was 0.63 eV off, against 1.03 eV for predicting no change, but among the metal oxides alone it was hardly better than predicting no change. Barriers for electrons failed the same check (1.6 eV off, no better than no change), and oxynitrides, the interface's own dipole and the other properties are unchecked.", "properties": {"barrier for holes": {"bar": "missed, with an error in a change of 0.63 eV, where 0.5 was allowed and predicting no change gives 1.03", "least_change_taken_as_resolved": "0.65 eV"}}, "failed": {"barrier for electrons": "an error in a change of 1.63 eV, against a bar of 0.50 and 1.60 for predicting no change"}}, "known_limit": "Against 12 measured cases on GaN and SiC, ten of this method's conduction edges were within about 0.8 eV, as often high as low. MgO's was about 3 eV too low, and that of an oxide of Al and Ti 1.5 eV too high. So a change in the barrier for electrons between insulators was no better than predicting none.", "caveats": ["By our own rule, a cell is partly crystallised if its cations' strongest Bragg peak is over half a perfect crystal's. Glassy ones have 0.15 to 0.4 of it, and some lie between.", "The hybrid's gaps of these glasses can miss those of real films by about 2 eV either way. Silica's is 9.9 eV against a measured 8.9 (Afanas'ev and Stesmans, 2000), and MgO's barriers on GaN are 2.3 eV for holes and 0.1 for electrons, against a measured 1.2 and 2.8 (Supardan and colleagues, 2019)."], "against_photoemission": "This very pair wasn't compared. In the check's ZrO₂ on GaN, the insulator's conduction edge over the channel's valence edge is 0.32 eV below one group's measured value, and the barrier for holes is 0.75 eV above one group's measured value. Nitrogen moves the valence edge, and this design may miss by another amount.", "quench_ps": 13.8, "partly_crystallised": false, "strongest_bragg_peak_of_the_cations": 0.215, "barriers_ev": {"electrons": 1.284, "holes": 0.675}, "r2scan_gap_at_one_k_point_ev": 2.243, "largest_force_left_ev_angstrom": 0.131, "structure_from_learned_potential": {"lattice_angstrom": [[9.567, 5.524, 0.0], [-9.567, 5.524, 0.0], [0.0, 0.0, 44.527]], "sites_fractional": [["Ga", 0.9952, 0.4962, 0.6301], ["Ga", 0.1587, 0.8287, 0.6293], ["Ga", 0.9963, 0.994, 0.6319], ["Ga", 0.168, 0.3372, 0.6301], ["Ga", 0.333, 0.6735, 0.627], ["Ga", 0.3316, 0.1644, 0.6331], ["Ga", 0.4958, 0.499, 0.6298], ["Ga", 0.6648, 0.8367, 0.631], ["Ga", 0.5003, 0.0031, 0.6271], ["Ga", 0.6668, 0.3323, 0.6274], ["Ga", 0.8276, 0.6623, 0.6295], ["Ga", 0.8385, 0.1672, 0.6324], ["N", 0.1603, 0.6635, 0.6155], ["N", 0.328, 0.9966, 0.6155], ["N", 0.1639, 0.1653, 0.6181], ["N", 0.3322, 0.5028, 0.6147], ["N", 0.5024, 0.8368, 0.6143], ["N", 0.4964, 0.3316, 0.6161], ["N", 0.6635, 0.6684, 0.6166], ["N", 0.8336, 0.0001, 0.6166], ["N", 0.6735, 0.1681, 0.6151], ["N", 0.8323, 0.5003, 0.6146], ["N", 0.9933, 0.8301, 0.6151], ["N", 0.9996, 0.3323, 0.6158], ["Ga", 0.1653, 0.6662, 0.5715], ["Ga", 0.3322, 0.9999, 0.5718], ["Ga", 0.1663, 0.1661, 0.5731], ["Ga", 0.3331, 0.4998, 0.5714], ["Ga", 0.5012, 0.8339, 0.571], ["Ga", 0.4987, 0.3326, 0.5721], ["Ga", 0.6663, 0.6673, 0.5722], ["Ga", 0.8337, 0.0004, 0.5725], ["Ga", 0.6688, 0.167, 0.5715], ["Ga", 0.8337, 0.5005, 0.5713], ["Ga", 0.9989, 0.8333, 0.5717], ["Ga", 0.9996, 0.3327, 0.5721], ["N", 0.0, 0.5, 0.5574], ["N", 0.1667, 0.8333, 0.5574], ["N", 0.0, 0.0, 0.5574], ["N", 0.1667, 0.3333, 0.5574], ["N", 0.3333, 0.6667, 0.5574], ["N", 0.3333, 0.1667, 0.5574], ["N", 0.5, 0.5, 0.5574], ["N", 0.6667, 0.8333, 0.5574], ["N", 0.5, 0.0, 0.5574], ["N", 0.6667, 0.3333, 0.5574], ["N", 0.8333, 0.6667, 0.5574], ["N", 0.8333, 0.1667, 0.5574], ["Ga", 0.0, 0.5, 0.5135], ["Ga", 0.1667, 0.8333, 0.5135], ["Ga", 0.0, 0.0, 0.5135], ["Ga", 0.1667, 0.3333, 0.5135], ["Ga", 0.3333, 0.6667, 0.5135], ["Ga", 0.3333, 0.1667, 0.5135], ["Ga", 0.5, 0.5, 0.5135], ["Ga", 0.6667, 0.8333, 0.5135], ["Ga", 0.5, 0.0, 0.5135], ["Ga", 0.6667, 0.3333, 0.5135], ["Ga", 0.8333, 0.6667, 0.5135], ["Ga", 0.8333, 0.1667, 0.5135], ["N", 0.1667, 0.6667, 0.4991], ["N", 0.3333, 1.0, 0.4991], ["N", 0.1667, 0.1667, 0.4991], ["N", 0.3333, 0.5, 0.4991], ["N", 0.5, 0.8333, 0.4991], ["N", 0.5, 0.3333, 0.4991], ["N", 0.6667, 0.6667, 0.4991], ["N", 0.8333, 1.0, 0.4991], ["N", 0.6667, 0.1667, 0.4991], ["N", 0.8333, 0.5, 0.4991], ["N", 0.0, 0.8333, 0.4991], ["N", 1.0, 0.3333, 0.4991], ["Ga", 0.1667, 0.6667, 0.4551], ["Ga", 0.3333, 1.0, 0.4551], ["Ga", 0.1667, 0.1667, 0.4551], ["Ga", 0.3333, 0.5, 0.4551], ["Ga", 0.5, 0.8333, 0.4551], ["Ga", 0.5, 0.3333, 0.4551], ["Ga", 0.6667, 0.6667, 0.4551], ["Ga", 0.8333, 1.0, 0.4551], ["Ga", 0.6667, 0.1667, 0.4551], ["Ga", 0.8333, 0.5, 0.4551], ["Ga", 0.0, 0.8333, 0.4551], ["Ga", 1.0, 0.3333, 0.4551], ["N", 0.0, 0.5, 0.4408], ["N", 0.1667, 0.8333, 0.4408], ["N", 0.0, 0.0, 0.4408], ["N", 0.1667, 0.3333, 0.4408], ["N", 0.3333, 0.6667, 0.4408], ["N", 0.3333, 0.1667, 0.4408], ["N", 0.5, 0.5, 0.4408], ["N", 0.6667, 0.8333, 0.4408], ["N", 0.5, 0.0, 0.4408], ["N", 0.6667, 0.3333, 0.4408], ["N", 0.8333, 0.6667, 0.4408], ["N", 0.8333, 0.1667, 0.4408], ["Ga", 0.0, 0.5, 0.3968], ["Ga", 0.1667, 0.8333, 0.3968], ["Ga", 0.0, 0.0, 0.3968], ["Ga", 0.1667, 0.3333, 0.3968], ["Ga", 0.3333, 0.6667, 0.3968], ["Ga", 0.3333, 0.1667, 0.3968], ["Ga", 0.5, 0.5, 0.3968], ["Ga", 0.6667, 0.8333, 0.3968], ["Ga", 0.5, 0.0, 0.3968], ["Ga", 0.6667, 0.3333, 0.3968], ["Ga", 0.8333, 0.6667, 0.3968], ["Ga", 0.8333, 0.1667, 0.3968], ["N", 0.1667, 0.6667, 0.3824], ["N", 0.3333, 1.0, 0.3824], ["N", 0.1667, 0.1667, 0.3824], ["N", 0.3333, 0.5, 0.3824], ["N", 0.5, 0.8333, 0.3824], ["N", 0.5, 0.3333, 0.3824], ["N", 0.6667, 0.6667, 0.3824], ["N", 0.8333, 1.0, 0.3824], ["N", 0.6667, 0.1667, 0.3824], ["N", 0.8333, 0.5, 0.3824], ["N", 0.0, 0.8333, 0.3824], ["N", 1.0, 0.3333, 0.3824], ["H", 0.3333, 1.0, 0.3595], ["H", 0.1667, 0.1667, 0.3595], ["H", 0.3333, 0.5, 0.3595], ["H", 0.5, 0.8333, 0.3595], ["H", 0.6667, 0.6667, 0.3595], ["H", 0.6667, 0.1667, 0.3595], ["H", 0.8333, 0.5, 0.3595], ["H", 0.0, 0.8333, 0.3595], ["H", 1.0, 0.3333, 0.3595], ["Ga", 0.0084, 0.5032, 0.9991], ["Ga", 0.1738, 0.8388, 0.0017], ["Ga", 0.9971, 0.0024, 0.9981], ["Ga", 0.1662, 0.3335, 0.9985], ["Ga", 0.3401, 0.6673, 0.998], ["Ga", 0.3292, 0.1643, 0.9995], ["Ga", 0.5011, 0.499, 0.0016], ["Ga", 0.6727, 0.8364, 0.0024], ["Ga", 0.5037, 0.0023, 0.0003], ["Ga", 0.673, 0.3345, 0.0027], ["Ga", 0.8406, 0.6675, 0.999], ["Ga", 0.8347, 0.1685, 0.0001], ["N", 0.1749, 0.6704, 0.0138], ["N", 0.3374, 0.0043, 0.0151], ["N", 0.1647, 0.1669, 0.0136], ["N", 0.3338, 0.4989, 0.0139], ["N", 0.5028, 0.8337, 0.014], ["N", 0.4997, 0.3305, 0.0137], ["N", 0.6717, 0.666, 0.0141], ["N", 0.8361, 0.0033, 0.0153], ["N", 0.6683, 0.1665, 0.0155], ["N", 0.8413, 0.5032, 0.015], ["N", 0.0038, 0.8388, 0.0133], ["N", 0.0028, 0.3352, 0.0142], ["Ga", 0.1679, 0.6667, 0.058], ["Ga", 0.3342, 0.001, 0.0586], ["Ga", 0.166, 0.1667, 0.0577], ["Ga", 0.3326, 0.4997, 0.058], ["Ga", 0.4996, 0.833, 0.0581], ["Ga", 0.4995, 0.3323, 0.0583], ["Ga", 0.6679, 0.6665, 0.0584], ["Ga", 0.8346, 0.0011, 0.0587], ["Ga", 0.667, 0.1661, 0.0588], ["Ga", 0.8354, 0.5012, 0.0585], ["Ga", 0.0003, 0.8346, 0.0578], ["Ga", 0.0006, 0.3337, 0.058], ["N", 0.0, 0.5, 0.0727], ["N", 0.1667, 0.8333, 0.0727], ["N", 0.0, 0.0, 0.0727], ["N", 0.1667, 0.3333, 0.0727], ["N", 0.3333, 0.6667, 0.0727], ["N", 0.3333, 0.1667, 0.0727], ["N", 0.5, 0.5, 0.0727], ["N", 0.6667, 0.8333, 0.0727], ["N", 0.5, 0.0, 0.0727], ["N", 0.6667, 0.3333, 0.0727], ["N", 0.8333, 0.6667, 0.0727], ["N", 0.8333, 0.1667, 0.0727], ["Ga", 0.0, 0.5, 0.1167], ["Ga", 0.1667, 0.8333, 0.1167], ["Ga", 0.0, 0.0, 0.1167], ["Ga", 0.1667, 0.3333, 0.1167], ["Ga", 0.3333, 0.6667, 0.1167], ["Ga", 0.3333, 0.1667, 0.1167], ["Ga", 0.5, 0.5, 0.1167], ["Ga", 0.6667, 0.8333, 0.1167], ["Ga", 0.5, 0.0, 0.1167], ["Ga", 0.6667, 0.3333, 0.1167], ["Ga", 0.8333, 0.6667, 0.1167], ["Ga", 0.8333, 0.1667, 0.1167], ["N", 0.1667, 0.6667, 0.131], ["N", 0.3333, 1.0, 0.131], ["N", 0.1667, 0.1667, 0.131], ["N", 0.3333, 0.5, 0.131], ["N", 0.5, 0.8333, 0.131], ["N", 0.5, 0.3333, 0.131], ["N", 0.6667, 0.6667, 0.131], ["N", 0.8333, 1.0, 0.131], ["N", 0.6667, 0.1667, 0.131], ["N", 0.8333, 0.5, 0.131], ["N", 0.0, 0.8333, 0.131], ["N", 1.0, 0.3333, 0.131], ["Ga", 0.1667, 0.6667, 0.175], ["Ga", 0.3333, 1.0, 0.175], ["Ga", 0.1667, 0.1667, 0.175], ["Ga", 0.3333, 0.5, 0.175], ["Ga", 0.5, 0.8333, 0.175], ["Ga", 0.5, 0.3333, 0.175], ["Ga", 0.6667, 0.6667, 0.175], ["Ga", 0.8333, 1.0, 0.175], ["Ga", 0.6667, 0.1667, 0.175], ["Ga", 0.8333, 0.5, 0.175], ["Ga", 0.0, 0.8333, 0.175], ["Ga", 1.0, 0.3333, 0.175], ["N", 0.0, 0.5, 0.1894], ["N", 0.1667, 0.8333, 0.1894], ["N", 0.0, 0.0, 0.1894], ["N", 0.1667, 0.3333, 0.1894], ["N", 0.3333, 0.6667, 0.1894], ["N", 0.3333, 0.1667, 0.1894], ["N", 0.5, 0.5, 0.1894], ["N", 0.6667, 0.8333, 0.1894], ["N", 0.5, 0.0, 0.1894], ["N", 0.6667, 0.3333, 0.1894], ["N", 0.8333, 0.6667, 0.1894], ["N", 0.8333, 0.1667, 0.1894], ["Ga", 0.0, 0.5, 0.2333], ["Ga", 0.1667, 0.8333, 0.2333], ["Ga", 0.0, 0.0, 0.2333], ["Ga", 0.1667, 0.3333, 0.2333], ["Ga", 0.3333, 0.6667, 0.2333], ["Ga", 0.3333, 0.1667, 0.2333], ["Ga", 0.5, 0.5, 0.2333], ["Ga", 0.6667, 0.8333, 0.2333], ["Ga", 0.5, 0.0, 0.2333], ["Ga", 0.6667, 0.3333, 0.2333], ["Ga", 0.8333, 0.6667, 0.2333], ["Ga", 0.8333, 0.1667, 0.2333], ["N", 0.1667, 0.6667, 0.2477], ["N", 0.3333, 1.0, 0.2477], ["N", 0.1667, 0.1667, 0.2477], ["N", 0.3333, 0.5, 0.2477], ["N", 0.5, 0.8333, 0.2477], ["N", 0.5, 0.3333, 0.2477], ["N", 0.6667, 0.6667, 0.2477], ["N", 0.8333, 1.0, 0.2477], ["N", 0.6667, 0.1667, 0.2477], ["N", 0.8333, 0.5, 0.2477], ["N", 0.0, 0.8333, 0.2477], ["N", 1.0, 0.3333, 0.2477], ["H", 0.3333, 1.0, 0.2706], ["H", 0.1667, 0.1667, 0.2706], ["H", 0.3333, 0.5, 0.2706], ["H", 0.5, 0.8333, 0.2706], ["H", 0.6667, 0.6667, 0.2706], ["H", 0.6667, 0.1667, 0.2706], ["H", 0.8333, 0.5, 0.2706], ["H", 0.0, 0.8333, 0.2706], ["H", 1.0, 0.3333, 0.2706], ["O", 0.1663, 0.3293, 0.9562], ["Zr", 0.5498, 0.685, 0.9346], ["O", 0.2684, 0.6509, 0.8498], ["O", 0.8359, 0.3426, 0.722], ["N", 0.3364, 0.1428, 0.6747], ["O", 0.4848, 0.2144, 0.9178], ["O", 0.8064, 0.0031, 0.729], ["O", 0.9945, 0.6792, 0.8916], ["O", 0.7981, 0.9953, 0.84], ["O", 0.0017, 0.5866, 0.8344], ["O", 0.5981, 0.0676, 0.722], ["O", 0.5422, 0.4052, 0.8808], ["Zr", 0.7949, 0.0175, 0.9311], ["Zr", 0.8582, 0.3416, 0.9342], ["Zr", 0.5841, 0.2108, 0.8791], ["N", 0.8182, 0.168, 0.958], ["O", 0.4488, 0.9923, 0.893], ["O", 0.8871, 0.8071, 0.8702], ["Al", 0.8393, 0.989, 0.6903], ["Al", 0.1311, 0.6713, 0.8669], ["O", 0.0665, 0.0602, 0.7603], ["Zr", 0.4113, 0.9862, 0.7565], ["N", 0.4527, 0.1727, 0.8429], ["Zr", 0.6209, 0.9293, 0.8084], ["O", 0.4863, 0.004, 0.9595], ["O", 0.5625, 0.5867, 0.7506], ["Zr", 0.3675, 0.5937, 0.8226], ["Zr", 0.5238, 0.3636, 0.8246], ["Al", 0.3336, 0.5447, 0.6853], ["O", 0.9446, 0.6108, 0.7156], ["Zr", 0.7858, 0.1586, 0.7492], ["O", 0.3671, 0.296, 0.7905], ["Al", 0.9248, 0.2394, 0.8819], ["O", 0.753, 0.1728, 0.8977], ["O", 0.6754, 0.6174, 0.9122], ["O", 0.1253, 0.6884, 0.767], ["O", 0.821, 0.1051, 0.7894], ["O", 0.6929, 0.5936, 0.8365], ["O", 0.2373, 0.7092, 0.9033], ["Zr", 0.8193, 0.4957, 0.7574], ["N", 0.1777, 0.8523, 0.8497], ["N", 0.0246, 0.4034, 0.9014], ["O", 0.3151, 0.3861, 0.7374], ["O", 0.6083, 0.8605, 0.9073], ["Al", 0.9518, 0.7755, 0.6943], ["O", 0.7265, 0.3791, 0.8472], ["O", 0.1984, 0.5439, 0.7155], ["O", 0.8905, 0.1623, 0.6742], ["N", 0.3844, 0.7961, 0.7399], ["O", 0.9756, 0.8765, 0.8095], ["Zr", 0.1669, 0.7196, 0.7246], ["Al", 0.923, 0.151, 0.8215], ["O", 0.8947, 0.6889, 0.7728], ["Zr", 0.3551, 0.0088, 0.9323], ["O", 0.3471, 0.7006, 0.668], ["O", 0.254, 0.3257, 0.9028], ["Al", 0.3978, 0.436, 0.881], ["Zr", 0.0412, 0.686, 0.9376], ["O", 0.5855, 0.0522, 0.7792], ["O", 0.6366, 0.4099, 0.7839], ["O", 0.9627, 0.9467, 0.6735], ["Zr", 0.4944, 0.868, 0.6985], ["Zr", 0.0801, 0.77, 0.8044], ["O", 0.0904, 0.8815, 0.7215], ["Zr", 0.6333, 0.6114, 0.7058], ["O", 0.8781, 0.6694, 0.9582], ["Zr", 0.4456, 0.8109, 0.8783], ["O", 0.675, 0.329, 0.6687], ["Al", 0.3493, 0.9873, 0.8337], ["Al", 0.8126, 0.4652, 0.692], ["O", 0.3919, 0.4416, 0.8416], ["Zr", 0.1431, 0.1516, 0.9296], ["Zr", 0.2011, 0.491, 0.9253], ["O", 0.9586, 0.4629, 0.6709], ["O", 0.525, 0.0233, 0.6676], ["Zr", 0.7699, 0.576, 0.8765], ["O", 0.4058, 0.5906, 0.8978], ["O", 0.254, 0.4864, 0.7863], ["O", 0.3673, 0.6492, 0.9564], ["O", 0.8654, 0.3862, 0.7867], ["O", 0.6997, 0.3576, 0.9614], ["O", 0.9754, 0.0228, 0.956], ["Zr", 0.0211, 0.3541, 0.7008], ["O", 0.4671, 0.7385, 0.79], ["O", 0.0945, 0.2211, 0.8136], ["Zr", 0.8972, 0.8796, 0.7606], ["O", 0.1844, 0.3885, 0.6708], ["O", 0.4773, 0.5145, 0.6707], ["O", 0.3305, 0.9286, 0.7079], ["O", 0.9121, 0.2789, 0.8435], ["N", 0.0356, 0.5137, 0.9559], ["O", 0.1145, 0.817, 0.67], ["Zr", 0.5196, 0.1796, 0.6951], ["Zr", 0.3844, 0.6105, 0.7521], ["N", 0.6551, 0.4398, 0.7195], ["O", 0.759, 0.4222, 0.9061], ["O", 0.8093, 0.6311, 0.6716], ["O", 0.9626, 0.1159, 0.9009], ["O", 0.6738, 0.8679, 0.6734], ["O", 0.5142, 0.5022, 0.9593], ["O", 0.735, 0.8375, 0.7887], ["O", 0.1558, 0.986, 0.9073], ["O", 0.2875, 0.9404, 0.7949], ["O", 0.4781, 0.6683, 0.7091], ["Al", 0.0661, 0.868, 0.878], ["O", 0.4283, 0.166, 0.7379], ["Zr", 0.7894, 0.8058, 0.8315], ["Zr", 0.1658, 0.2612, 0.7726], ["Zr", 0.4818, 0.3662, 0.752], ["O", 0.1925, 0.8478, 0.9593], ["O", 0.01, 0.268, 0.7414], ["O", 0.5575, 0.7548, 0.8438], ["Zr", 0.5988, 0.4141, 0.9328], ["Al", 0.8772, 0.4067, 0.8262], ["O", 0.4805, 0.9359, 0.8387], ["Al", 0.213, 0.9771, 0.6921], ["O", 0.292, 0.1402, 0.9576], ["O", 0.6907, 0.8417, 0.9605], ["O", 0.8179, 0.7793, 0.7182]]}, "structure_after_r2scan": {"lattice_angstrom": [[9.567, 5.524, 0.0], [-9.567, 5.524, 0.0], [0.0, 0.0, 44.527]], "sites_fractional": [["Ga", 0.9936, 0.4955, 0.6302], ["Ga", 0.1583, 0.8289, 0.6297], ["Ga", 0.9948, 0.9934, 0.632], ["Ga", 0.1669, 0.337, 0.6304], ["Ga", 0.3319, 0.6735, 0.6273], ["Ga", 0.3307, 0.1641, 0.6336], ["Ga", 0.4949, 0.4991, 0.63], ["Ga", 0.6637, 0.8363, 0.6312], ["Ga", 0.4998, 0.003, 0.6276], ["Ga", 0.6658, 0.3319, 0.6277], ["Ga", 0.8267, 0.662, 0.6295], ["Ga", 0.8378, 0.1665, 0.6325], ["N", 0.1592, 0.6635, 0.6157], ["N", 0.3276, 0.9964, 0.6157], ["N", 0.1628, 0.165, 0.6182], ["N", 0.3312, 0.5029, 0.6149], ["N", 0.5016, 0.8366, 0.6145], ["N", 0.4958, 0.3318, 0.6163], ["N", 0.6627, 0.6683, 0.6166], ["N", 0.8326, 0.9995, 0.6167], ["N", 0.6727, 0.1678, 0.6153], ["N", 0.8311, 0.4999, 0.6147], ["N", 0.9928, 0.8299, 0.6153], ["N", 0.9986, 0.332, 0.616], ["Ga", 0.165, 0.6662, 0.5717], ["Ga", 0.3321, 0.9998, 0.5721], ["Ga", 0.1662, 0.1661, 0.5732], ["Ga", 0.333, 0.4999, 0.5716], ["Ga", 0.5012, 0.834, 0.5712], ["Ga", 0.4986, 0.3327, 0.5722], ["Ga", 0.6662, 0.6673, 0.5723], ["Ga", 0.8335, 0.0003, 0.5726], ["Ga", 0.6687, 0.1669, 0.5717], ["Ga", 0.8336, 0.5004, 0.5714], ["Ga", 0.9989, 0.8332, 0.5718], ["Ga", 0.9995, 0.3327, 0.5722], ["N", 0.0, 0.5, 0.5574], ["N", 0.1667, 0.8333, 0.5574], ["N", 0.0, 0.0, 0.5574], ["N", 0.1667, 0.3333, 0.5574], ["N", 0.3333, 0.6667, 0.5574], ["N", 0.3333, 0.1667, 0.5574], ["N", 0.5, 0.5, 0.5574], ["N", 0.6667, 0.8333, 0.5574], ["N", 0.5, 0.0, 0.5574], ["N", 0.6667, 0.3333, 0.5574], ["N", 0.8333, 0.6667, 0.5574], ["N", 0.8333, 0.1667, 0.5574], ["Ga", 0.0, 0.5, 0.5135], ["Ga", 0.1667, 0.8333, 0.5135], ["Ga", 0.0, 0.0, 0.5135], ["Ga", 0.1667, 0.3333, 0.5135], ["Ga", 0.3333, 0.6667, 0.5135], ["Ga", 0.3333, 0.1667, 0.5135], ["Ga", 0.5, 0.5, 0.5135], ["Ga", 0.6667, 0.8333, 0.5135], ["Ga", 0.5, 0.0, 0.5135], ["Ga", 0.6667, 0.3333, 0.5135], ["Ga", 0.8333, 0.6667, 0.5135], ["Ga", 0.8333, 0.1667, 0.5135], ["N", 0.1667, 0.6667, 0.4991], ["N", 0.3333, 1.0, 0.4991], ["N", 0.1667, 0.1667, 0.4991], ["N", 0.3333, 0.5, 0.4991], ["N", 0.5, 0.8333, 0.4991], ["N", 0.5, 0.3333, 0.4991], ["N", 0.6667, 0.6667, 0.4991], ["N", 0.8333, 1.0, 0.4991], ["N", 0.6667, 0.1667, 0.4991], ["N", 0.8333, 0.5, 0.4991], ["N", 0.0, 0.8333, 0.4991], ["N", 1.0, 0.3333, 0.4991], ["Ga", 0.1667, 0.6667, 0.4551], ["Ga", 0.3333, 1.0, 0.4551], ["Ga", 0.1667, 0.1667, 0.4551], ["Ga", 0.3333, 0.5, 0.4551], ["Ga", 0.5, 0.8333, 0.4551], ["Ga", 0.5, 0.3333, 0.4551], ["Ga", 0.6667, 0.6667, 0.4551], ["Ga", 0.8333, 1.0, 0.4551], ["Ga", 0.6667, 0.1667, 0.4551], ["Ga", 0.8333, 0.5, 0.4551], ["Ga", 0.0, 0.8333, 0.4551], ["Ga", 1.0, 0.3333, 0.4551], ["N", 0.0, 0.5, 0.4408], ["N", 0.1667, 0.8333, 0.4408], ["N", 0.0, 0.0, 0.4408], ["N", 0.1667, 0.3333, 0.4408], ["N", 0.3333, 0.6667, 0.4408], ["N", 0.3333, 0.1667, 0.4408], ["N", 0.5, 0.5, 0.4408], ["N", 0.6667, 0.8333, 0.4408], ["N", 0.5, 0.0, 0.4408], ["N", 0.6667, 0.3333, 0.4408], ["N", 0.8333, 0.6667, 0.4408], ["N", 0.8333, 0.1667, 0.4408], ["Ga", 0.0, 0.5, 0.3968], ["Ga", 0.1667, 0.8333, 0.3968], ["Ga", 0.0, 0.0, 0.3968], ["Ga", 0.1667, 0.3333, 0.3968], ["Ga", 0.3333, 0.6667, 0.3968], ["Ga", 0.3333, 0.1667, 0.3968], ["Ga", 0.5, 0.5, 0.3968], ["Ga", 0.6667, 0.8333, 0.3968], ["Ga", 0.5, 0.0, 0.3968], ["Ga", 0.6667, 0.3333, 0.3968], ["Ga", 0.8333, 0.6667, 0.3968], ["Ga", 0.8333, 0.1667, 0.3968], ["N", 0.1667, 0.6667, 0.3824], ["N", 0.3333, 1.0, 0.3824], ["N", 0.1667, 0.1667, 0.3824], ["N", 0.3333, 0.5, 0.3824], ["N", 0.5, 0.8333, 0.3824], ["N", 0.5, 0.3333, 0.3824], ["N", 0.6667, 0.6667, 0.3824], ["N", 0.8333, 1.0, 0.3824], ["N", 0.6667, 0.1667, 0.3824], ["N", 0.8333, 0.5, 0.3824], ["N", 0.0, 0.8333, 0.3824], ["N", 1.0, 0.3333, 0.3824], ["H", 0.3333, 1.0, 0.3595], ["H", 0.1667, 0.1667, 0.3595], ["H", 0.3333, 0.5, 0.3595], ["H", 0.5, 0.8333, 0.3595], ["H", 0.6667, 0.6667, 0.3595], ["H", 0.6667, 0.1667, 0.3595], ["H", 0.8333, 0.5, 0.3595], ["H", 0.0, 0.8333, 0.3595], ["H", 1.0, 0.3333, 0.3595], ["Ga", 0.0079, 0.5024, 0.9991], ["Ga", 0.1736, 0.838, 0.0016], ["Ga", 0.9971, 0.0022, 0.998], ["Ga", 0.1665, 0.3329, 0.9986], ["Ga", 0.34, 0.6668, 0.9979], ["Ga", 0.3289, 0.1632, 0.9994], ["Ga", 0.5013, 0.4988, 0.0015], ["Ga", 0.6728, 0.8361, 0.0021], ["Ga", 0.5035, 0.0023, 0.0004], ["Ga", 0.6725, 0.3348, 0.0027], ["Ga", 0.8421, 0.6677, 0.9987], ["Ga", 0.8344, 0.168, 0.9999], ["N", 0.175, 0.6699, 0.0139], ["N", 0.3371, 0.0037, 0.0152], ["N", 0.1649, 0.1665, 0.0137], ["N", 0.3342, 0.4986, 0.014], ["N", 0.5029, 0.8334, 0.0139], ["N", 0.4994, 0.3301, 0.0138], ["N", 0.6726, 0.6662, 0.0139], ["N", 0.836, 0.0028, 0.0152], ["N", 0.6683, 0.1669, 0.0155], ["N", 0.8411, 0.5031, 0.015], ["N", 0.0043, 0.839, 0.0134], ["N", 0.0029, 0.3344, 0.0143], ["Ga", 0.168, 0.6667, 0.0579], ["Ga", 0.334, 0.0009, 0.0586], ["Ga", 0.1659, 0.1667, 0.0576], ["Ga", 0.3325, 0.4997, 0.0579], ["Ga", 0.4995, 0.833, 0.058], ["Ga", 0.4993, 0.3322, 0.0582], ["Ga", 0.6682, 0.6666, 0.0581], ["Ga", 0.8345, 0.0011, 0.0585], ["Ga", 0.667, 0.1662, 0.0587], ["Ga", 0.8354, 0.5013, 0.0583], ["Ga", 0.0002, 0.8346, 0.0577], ["Ga", 0.0005, 0.3336, 0.0579], ["N", 0.0, 0.5, 0.0727], ["N", 0.1667, 0.8333, 0.0727], ["N", 0.0, 0.0, 0.0727], ["N", 0.1667, 0.3333, 0.0727], ["N", 0.3333, 0.6667, 0.0727], ["N", 0.3333, 0.1667, 0.0727], ["N", 0.5, 0.5, 0.0727], ["N", 0.6667, 0.8333, 0.0727], ["N", 0.5, 0.0, 0.0727], ["N", 0.6667, 0.3333, 0.0727], ["N", 0.8333, 0.6667, 0.0727], ["N", 0.8333, 0.1667, 0.0727], ["Ga", 0.0, 0.5, 0.1167], ["Ga", 0.1667, 0.8333, 0.1167], ["Ga", 0.0, 0.0, 0.1167], ["Ga", 0.1667, 0.3333, 0.1167], ["Ga", 0.3333, 0.6667, 0.1167], ["Ga", 0.3333, 0.1667, 0.1167], ["Ga", 0.5, 0.5, 0.1167], ["Ga", 0.6667, 0.8333, 0.1167], ["Ga", 0.5, 0.0, 0.1167], ["Ga", 0.6667, 0.3333, 0.1167], ["Ga", 0.8333, 0.6667, 0.1167], ["Ga", 0.8333, 0.1667, 0.1167], ["N", 0.1667, 0.6667, 0.131], ["N", 0.3333, 1.0, 0.131], ["N", 0.1667, 0.1667, 0.131], ["N", 0.3333, 0.5, 0.131], ["N", 0.5, 0.8333, 0.131], ["N", 0.5, 0.3333, 0.131], ["N", 0.6667, 0.6667, 0.131], ["N", 0.8333, 1.0, 0.131], ["N", 0.6667, 0.1667, 0.131], ["N", 0.8333, 0.5, 0.131], ["N", 0.0, 0.8333, 0.131], ["N", 1.0, 0.3333, 0.131], ["Ga", 0.1667, 0.6667, 0.175], ["Ga", 0.3333, 1.0, 0.175], ["Ga", 0.1667, 0.1667, 0.175], ["Ga", 0.3333, 0.5, 0.175], ["Ga", 0.5, 0.8333, 0.175], ["Ga", 0.5, 0.3333, 0.175], ["Ga", 0.6667, 0.6667, 0.175], ["Ga", 0.8333, 1.0, 0.175], ["Ga", 0.6667, 0.1667, 0.175], ["Ga", 0.8333, 0.5, 0.175], ["Ga", 0.0, 0.8333, 0.175], ["Ga", 1.0, 0.3333, 0.175], ["N", 0.0, 0.5, 0.1894], ["N", 0.1667, 0.8333, 0.1894], ["N", 0.0, 0.0, 0.1894], ["N", 0.1667, 0.3333, 0.1894], ["N", 0.3333, 0.6667, 0.1894], ["N", 0.3333, 0.1667, 0.1894], ["N", 0.5, 0.5, 0.1894], ["N", 0.6667, 0.8333, 0.1894], ["N", 0.5, 0.0, 0.1894], ["N", 0.6667, 0.3333, 0.1894], ["N", 0.8333, 0.6667, 0.1894], ["N", 0.8333, 0.1667, 0.1894], ["Ga", 0.0, 0.5, 0.2333], ["Ga", 0.1667, 0.8333, 0.2333], ["Ga", 0.0, 0.0, 0.2333], ["Ga", 0.1667, 0.3333, 0.2333], ["Ga", 0.3333, 0.6667, 0.2333], ["Ga", 0.3333, 0.1667, 0.2333], ["Ga", 0.5, 0.5, 0.2333], ["Ga", 0.6667, 0.8333, 0.2333], ["Ga", 0.5, 0.0, 0.2333], ["Ga", 0.6667, 0.3333, 0.2333], ["Ga", 0.8333, 0.6667, 0.2333], ["Ga", 0.8333, 0.1667, 0.2333], ["N", 0.1667, 0.6667, 0.2477], ["N", 0.3333, 1.0, 0.2477], ["N", 0.1667, 0.1667, 0.2477], ["N", 0.3333, 0.5, 0.2477], ["N", 0.5, 0.8333, 0.2477], ["N", 0.5, 0.3333, 0.2477], ["N", 0.6667, 0.6667, 0.2477], ["N", 0.8333, 1.0, 0.2477], ["N", 0.6667, 0.1667, 0.2477], ["N", 0.8333, 0.5, 0.2477], ["N", 0.0, 0.8333, 0.2477], ["N", 1.0, 0.3333, 0.2477], ["H", 0.3333, 1.0, 0.2706], ["H", 0.1667, 0.1667, 0.2706], ["H", 0.3333, 0.5, 0.2706], ["H", 0.5, 0.8333, 0.2706], ["H", 0.6667, 0.6667, 0.2706], ["H", 0.6667, 0.1667, 0.2706], ["H", 0.8333, 0.5, 0.2706], ["H", 0.0, 0.8333, 0.2706], ["H", 1.0, 0.3333, 0.2706], ["O", 0.1668, 0.3262, 0.9566], ["Zr", 0.5503, 0.6828, 0.9342], ["O", 0.2666, 0.6458, 0.8508], ["O", 0.8346, 0.3444, 0.7224], ["N", 0.3353, 0.1441, 0.6752], ["O", 0.4823, 0.2091, 0.9174], ["O", 0.8035, 0.0026, 0.7293], ["O", 0.9927, 0.6759, 0.8916], ["O", 0.7946, 0.9922, 0.8401], ["O", 0.9982, 0.5827, 0.8346], ["O", 0.5964, 0.0683, 0.7229], ["O", 0.5406, 0.4025, 0.881], ["Zr", 0.794, 0.0167, 0.9306], ["Zr", 0.8564, 0.3406, 0.9345], ["Zr", 0.5835, 0.2071, 0.8788], ["N", 0.8181, 0.1669, 0.958], ["O", 0.4527, 0.9905, 0.8933], ["O", 0.885, 0.8033, 0.8704], ["Al", 0.8363, 0.9881, 0.6905], ["Al", 0.1294, 0.6682, 0.867], ["O", 0.0619, 0.059, 0.7611], ["Zr", 0.4124, 0.9891, 0.7568], ["N", 0.4523, 0.1698, 0.843], ["Zr", 0.619, 0.9263, 0.8082], ["O", 0.4866, 0.0052, 0.9599], ["O", 0.5582, 0.5875, 0.7509], ["Zr", 0.3647, 0.5906, 0.8227], ["Zr", 0.5223, 0.3616, 0.8244], ["Al", 0.3307, 0.5466, 0.6854], ["O", 0.9423, 0.6127, 0.7154], ["Zr", 0.7857, 0.1616, 0.75], ["O", 0.3658, 0.2952, 0.791], ["Al", 0.9278, 0.2412, 0.8821], ["O", 0.7563, 0.1713, 0.8982], ["O", 0.6747, 0.6133, 0.9124], ["O", 0.1133, 0.6796, 0.7667], ["O", 0.8225, 0.1017, 0.7894], ["O", 0.689, 0.5901, 0.8371], ["O", 0.2369, 0.7105, 0.9039], ["Zr", 0.8204, 0.4965, 0.7572], ["N", 0.1765, 0.8486, 0.8499], ["N", 0.0255, 0.4055, 0.9018], ["O", 0.3114, 0.3835, 0.7383], ["O", 0.6077, 0.8576, 0.9071], ["Al", 0.9493, 0.7759, 0.6945], ["O", 0.7253, 0.3765, 0.8472], ["O", 0.1944, 0.543, 0.7155], ["O", 0.888, 0.1611, 0.6744], ["N", 0.378, 0.7946, 0.7403], ["O", 0.9725, 0.8738, 0.8102], ["Zr", 0.1643, 0.7212, 0.7247], ["Al", 0.922, 0.1471, 0.8217], ["O", 0.8888, 0.6882, 0.7731], ["Zr", 0.3551, 0.0051, 0.932], ["O", 0.3445, 0.7024, 0.6684], ["O", 0.2552, 0.3238, 0.9034], ["Al", 0.3964, 0.4335, 0.8808], ["Zr", 0.0466, 0.6843, 0.9369], ["O", 0.5854, 0.0542, 0.7803], ["O", 0.6365, 0.4114, 0.7841], ["O", 0.96, 0.9462, 0.6738], ["Zr", 0.4924, 0.8694, 0.6989], ["Zr", 0.0759, 0.7672, 0.8044], ["O", 0.0874, 0.882, 0.7218], ["Zr", 0.6296, 0.6122, 0.706], ["O", 0.8869, 0.6714, 0.9585], ["Zr", 0.4454, 0.8097, 0.8779], ["O", 0.6731, 0.329, 0.6689], ["Al", 0.3466, 0.9846, 0.8334], ["Al", 0.8101, 0.467, 0.6918], ["O", 0.3904, 0.4394, 0.8417], ["Zr", 0.1426, 0.1478, 0.9296], ["Zr", 0.2016, 0.4857, 0.9255], ["O", 0.9554, 0.4628, 0.6711], ["O", 0.5219, 0.023, 0.6681], ["Zr", 0.7694, 0.5722, 0.8763], ["O", 0.4045, 0.5864, 0.8984], ["O", 0.2486, 0.4846, 0.7868], ["O", 0.3675, 0.6466, 0.9567], ["O", 0.8595, 0.3784, 0.7863], ["O", 0.6967, 0.3563, 0.9615], ["O", 0.9754, 0.0219, 0.9563], ["Zr", 0.0184, 0.354, 0.7009], ["O", 0.4618, 0.7369, 0.7903], ["O", 0.0944, 0.217, 0.8146], ["Zr", 0.8923, 0.879, 0.7606], ["O", 0.1824, 0.3896, 0.6709], ["O", 0.4755, 0.5178, 0.6708], ["O", 0.3296, 0.9321, 0.7089], ["O", 0.9116, 0.2768, 0.8435], ["N", 0.0342, 0.5096, 0.9562], ["O", 0.1147, 0.8187, 0.6706], ["Zr", 0.5182, 0.1814, 0.6956], ["Zr", 0.3788, 0.6089, 0.7525], ["N", 0.653, 0.4405, 0.7196], ["O", 0.7544, 0.416, 0.906], ["O", 0.8077, 0.6315, 0.6716], ["O", 0.9655, 0.1172, 0.9012], ["O", 0.6709, 0.8664, 0.6737], ["O", 0.5155, 0.5012, 0.9595], ["O", 0.7311, 0.8331, 0.7892], ["O", 0.1539, 0.9802, 0.9078], ["O", 0.2838, 0.9356, 0.7948], ["O", 0.4735, 0.6682, 0.7096], ["Al", 0.064, 0.8647, 0.8779], ["O", 0.4281, 0.1683, 0.7385], ["Zr", 0.7851, 0.8021, 0.8319], ["Zr", 0.1628, 0.2596, 0.7731], ["Zr", 0.4815, 0.3685, 0.7523], ["O", 0.1947, 0.8443, 0.9596], ["O", 0.0078, 0.2689, 0.7417], ["O", 0.5563, 0.752, 0.8439], ["Zr", 0.5941, 0.409, 0.9322], ["Al", 0.8744, 0.4027, 0.8258], ["O", 0.4772, 0.9321, 0.8386], ["Al", 0.2115, 0.979, 0.6927], ["O", 0.2921, 0.1373, 0.9578], ["O", 0.6889, 0.8411, 0.9604], ["O", 0.8145, 0.7795, 0.7181]]}, "definitions": "The barrier for holes is the channel's valence edge less the insulator's, and that for electrons is the insulator's conduction edge less the channel's. By our own rule, the glass's valence edge passes over one filled level for every 20 anions, which in oxides usually puts it 0.2 to 0.7 eV under the highest, and with nitrogen can put it further. Its conduction edge passes over up to as many empty levels that are spread over fewer than ten atoms.", "run_times": ["r²SCAN and HSE06 on the channel's crystal (4 atoms): 11 s on 16 vCPUs (Intel Xeon).", "melt, quench and vibrations of the glass with PET-MAD, 6 runs (110 atoms): 2,106 to 2,464 s each on 4 vCPUs (AMD EPYC).", "r²SCAN relaxation of the glass in the DFT code, 6 runs (110 atoms): 130 to 495 s each on 16 vCPUs (AMD EPYC, Intel Xeon).", "levels of the glass in the DFT code, once with HSE06 and twice with dielectric-dependent PBE0, 6 runs (110 atoms): 239 to 663 s each on 16 vCPUs (AMD EPYC, Intel Xeon).", "melt and quench of the insulator on the channel with PET-MAD, 10 runs (287 atoms): 683 to 1,564 s each on 16 vCPUs (AMD EPYC, Intel Xeon).", "r²SCAN relaxation of the stack in the DFT code, 10 runs (377 atoms): 298 to 596 s each on 16 vCPUs (AMD EPYC, Intel Xeon)."]}